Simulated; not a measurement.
{"formula": "Ce2Ni3OsSi4", "space_group": "P-4m2", "property": "electric field gradients and quadrupole couplings", "method": {"name": "r²SCAN", "program": "our DFT code", "known_error": "These runs use our DFT code's usual PAW data, as the ground state did."}, "notes": ["The gradients are for atoms at rest. Vzz is the tensor's principal value of largest size. A coupling is the size of eQVzz/h, for the isotope's tabulated quadrupole moment Q (Stone, IAEA, INDC(NDS)-0833, 2021). A site's number counts its element's sites in the structure's order.", "Spin–orbit coupling is left out, which can move the gradients at and beside Ce and Os. In our tests it moved some heavy elements' by next to nothing, and Bi's in Bi₂Se₃ by over half.", "We haven't compared a gradient at Os with measurement, so the known error doesn't cover it.", "The remaining notes are on the crystal's structure and ground state.", "r²SCAN leaves the 4f electron of trivalent Ce at the Fermi level, which can make an insulator a metal. A partly filled 4f shell has several states in r²SCAN, and a calculation can end in one that is up to 0.1 eV per atom above the lowest.", "r²SCAN can give a metal moments that are too large, or that the real one lacks, and can choose the wrong order."], "values": {"sites": {"Ce": {"Vzz_1e21_V_per_m2": null}, "Ni1": {"Vzz_1e21_V_per_m2": -2.94, "asymmetry": 0.0, "isotope": "61Ni", "quadrupole_coupling_size_MHz": 11.5, "highest_NQR_line_MHz": 5.76}, "Ni2": {"Vzz_1e21_V_per_m2": 0.58, "asymmetry": 0.7, "isotope": "61Ni", "quadrupole_coupling_size_MHz": 2.27, "highest_NQR_line_MHz": 1.22}, "Os": {"Vzz_1e21_V_per_m2": -11.2, "asymmetry": 0.0, "Vzz_axis": "along c", "isotope": "189Os", "quadrupole_coupling_size_MHz": 232, "highest_NQR_line_MHz": 116}, "Si1": {"Vzz_1e21_V_per_m2": -3.83, "asymmetry": 0.0}, "Si2": {"Vzz_1e21_V_per_m2": -3.92, "asymmetry": 0.0}, "Si3": {"Vzz_1e21_V_per_m2": 1.93, "asymmetry": 0.5}}}, "structure": {"cell": {"a": 4.02, "c": 9.672}, "sites": [["Ce", "2g", 0, 0.5, 0.257], ["Ni", "1a", 0, 0, 0], ["Ni", "2g", 0, 0.5, 0.6211], ["Os", "1b", 0.5, 0.5, 0], ["Si", "1c", 0.5, 0.5, 0.5], ["Si", "1d", 0, 0, 0.5], ["Si", "2g", 0, 0.5, 0.8667]], "relaxed_in": "r²SCAN", "starting_structure": "a calculated one from the Alexandria database"}, "ground_state": {"method": "r²SCAN", "program": "our DFT code", "energy_above_hull_meV_per_atom": 0, "magnetic_order": "antiferromagnetic"}, "notes_on_the_results": {"notes": ["In 10²¹ V/m², Vzz comes out as +2.98 (asymmetry 0.28) at Ce. That isn't given as a value, since the f shell may be partly filled, and this calculation can't be relied on for which of its orbitals are filled.", "By Löwdin's projections in our DFT code, Os's d orbitals hold 7.18 electrons, and dxy + dx²−y² − (dxz + dyz)/2 − dz² is −0.08, with z along the axis of Vzz. These counts move charge from anions to cations, so they compare only between sites with like neighbours, and to about 0.03 electron. A positive imbalance makes Vzz more positive, but uneven p orbitals, which aren't counted, often outweigh it.", "The gradient at Ni1 and Ni2 is less sure than the known error says. In our repeats of gradients over 0.3 × 10²¹ V/m² that passed our other checks, our DFT code's and VASP's sizes differed by over a quarter at 17 of 48 sites of Ni, against 4% of the sites of most other elements.", "At Ni1, Ni2, Si1, Si2 and Si3, a coarser mesh of k-points may change the gradient by up to a quarter, or by 0.04 × 10²¹ V/m² where it is small.", "The gradients are those of the magnetic state, whose order, uneven filling of the orbitals or slight distortion can give a site a gradient or an asymmetry that the structure's symmetry forbids. Where it makes a site's atoms differ, the largest is given. Vzz runs from −11.2 to −5.0 at Os. An NQR line leaves out the hyperfine field of that order, which would split it."]}, "run_times": {"this_property": ["Our DFT code, r²SCAN single point with electric field gradients (40 atoms, 192 k-points, spin-polarised): 3.2 min on 16 vCPUs (Intel Xeon).", "Our DFT code, r²SCAN single point with electric field gradients on a coarser k-mesh as a check (40 atoms, 5×5×5 k-mesh, spin-polarised): 2.9 min on 16 vCPUs (Intel Xeon).", "Our DFT code, r²SCAN single point (40 atoms, 144 k-points, spin-polarised): 1.9 min on 16 vCPUs (AMD EPYC).", "Together these used 2.1 vCPU-hours."]}}